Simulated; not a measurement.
{"formula": "Sr", "space_group": "Fm-3m", "property": "surface energy and work function", "of": {"face": "(1 1 1)", "termination": "Sr, with Sr at 3.53 Å beneath it as cut"}, "method": {"name": "r²SCAN on a slab", "program": "dft", "known_error": "In our r²SCAN tests on four faces of Fe and Ni, work functions were 0.25 to 1.0 eV too low, and Fe's mean surface energy matched measurement; other magnets' are untested."}, "notes": ["The slab was started in the crystal's magnetic order, and no other was tried at the face.", "The surface stress is rough: in our test on one face of a metal, it went from 0.8 to 1.9 N/m with the mesh and the thickness.", "The cut breaks 18.5 Sr–Sr (4.32 Å) bonds per nm², for the two new faces together.", "The slab is bare and stoichiometric. A learned potential (PET-OMat) chose its cut and starting positions, from which r²SCAN relaxed it. A reconstruction may have been missed, and no other thickness was tried."], "caution": "Some of these results are doubtful; see the notes after them.", "structure": {"cell": {"a": 6.116}, "sites": [["Sr", "4a", 0, 0, 0]], "relaxed_in": "r²SCAN", "starting_structure": "a measured one from the Crystallography Open Database", "slab": {"atoms": 4, "thickness_A": 14.1, "surface_cell": {"a": 4.32, "b": 4.32, "gamma": 120.0}}}, "values": {"surface_energy_J_per_m2": 0.31, "work_function_eV": 2.75, "tensile_surface_stress_averaged_over_directions_N_per_m": 0.0, "outer_atoms_move_out_from_slab_middle_A": {"Sr": -0.05}}, "measured": ["The measured work function is 2.59 eV, on a polycrystal (quoted by Tran et al., arXiv:1902.07811, 2019).", "A measured value depends on the face, and on how clean and flat the surface was.", "Measured on Sr (fcc, Fm-3m): work function 2.59 eV.", "Measured on Sr (Fm-3m): work function 2.59 eV (experimental value quoted from Michaelson's 1977 compilation)."], "ground_state": {"method": "r²SCAN", "program": "dft", "energy_above_hull_meV_per_atom": 0, "magnetic_order": "ferromagnetic", "kind_of_order_is_decided_in_this_method": false}, "notes_on_the_results": {"notes": ["The atoms of so soft a crystal can stay where the learned potential left them, with forces under the limit, so the outer atoms' moves are unsure.", "The remaining notes are on the crystal's structure and ground state.", "The magnetic order is undecided, since no order with opposed spins was tried. DFT often gives a metal weak moments that the real one lacks, so this one's may not be real."]}, "run_times": {"this_property": ["The learned potential PET-OMat, first guess at the structure, which DFT may not use (1 atom): 6 s on 4 vCPUs (AMD EPYC).", "The learned potential PET-OMat, screening and relaxations of candidate slabs, 3 runs (at most 96 atoms): from 13 s (1 face) to 25 s (7 faces) on 16 vCPUs, summing to 56 s.", "r²SCAN relaxation in a fixed cell, 2 runs (4 atoms, 81 k-points, spin-polarised, cell with vacuum, 3 steps): 20 to 23 s each on 4 vCPUs (AMD EPYC).", "r²SCAN relaxation in a fixed cell, 3 runs (spin-polarised, cell with vacuum, 4 steps): from 23 s (5 atoms, 81 k-points) to 76 s (14 atoms, 27 k-points) on 16 vCPUs, summing to 2.8 min.", "r²SCAN single point, 6 runs (spin-polarised): from 29 s (4 atoms, 169 k-points, cell with vacuum) to 88 s (1 atom, 3,510 k-points) on 4 vCPUs (AMD EPYC), summing to 5.9 min.", "r²SCAN single point, 2 runs (spin-polarised, cell with vacuum): 44 s (7 atoms, 117 k-points) and 2.8 min (14 atoms, 65 k-points) on 16 vCPUs (AMD EPYC).", "Together these used 2.4 vCPU-hours.", "These runs were for 4 cuts of its faces together."]}}